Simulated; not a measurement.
{"title": "Electromigration: the electrons' wind on Sc as it jumps into a vacancy of ScAl", "method": "Plane-wave PAW DFT, at 570 eV with a Fermi–Dirac smearing of 0.1 eV and no spin–orbit coupling, in a cell of 108 sites at the cold lattice. r²SCAN relaxed this named jump's ends, from shaken starts, and its path, by a nudged elastic band of five images that also tried three routes to the side, and searched its start and top for lower electronic states. Other routes through the crystal weren't searched here. On a spline through that band, and with no further relaxation, 19 images (half of them by symmetry) gave self-consistent Hamiltonians on 4×4×4 k-points, which the program projected on s, p and d orbitals on 2×2×2. The highest energy is that of a parabola through the top three. The wind is from our own script, and not from that program. It sets each Hamiltonian into the infinite crystal, solves for the scattered waves at the Fermi level (broadened by 0.06 eV) to all orders, fills them as a current would with one relaxation time for all, and sums their work on the atom and its yielding neighbours. Between images it interpolates the Hamiltonians by a cubic, and takes more points of that wherever the force peaks. PBEsol, RPBE and LAK take the same path, scaled to each one's own volume of the crystal, and start from the same spin state. This is a jump in the bulk, whereas atoms in a thin line mostly move along its boundaries and faces. LAK's energies aren't given.", "our tests": "From cells of 64 sites to ones of 108 or 125, r²SCAN's K changed by 1 to 11% for the own atoms of Al, Cu and Mo, by 9 µΩ·cm (over half of a value near zero) for Rh's, and by 40% for Ni in NiAl. From about 100 sites to twice as many, it changed by 7% for that jump and by 4% for one of Al in CuAl2. Twice as many images changed it by 2% or less for Mn in Cu and Nb in Al3Nb, by 3 and 12 µΩ·cm (17% and nearly all, of values near zero) for Ir in IrAl and Rh in RhSi, and by 6 to 48% for Co in Cu, Rh, Ir, W and Co2Si, whose electronic state seems to switch on the way. A band of 11 images changed it by at most 5% in five crooked jumps, and twice the broadening raised Mo's by 11%. On unrelaxed jumps in PBEsol, a rough second route through the program's own linear response gave the force at the top within about 15% in Cu and Al and 35% in Mo. The single relaxation time is untested, and matters most where electrons and holes nearly cancel.", "lab check": "This method missed its lab check. Against 14 firmly measured effective charges times resistivities, nearly all in noble or simple metals, the main method had the wrong sign in 1 (sodium, whose cold cell distorted), and erred by a factor of 1.7 on average, with a wrong sign counted as tenfold. Against 14 less certain ones it had the wrong sign in 4, and the factor was 3.3. In transition metals its sign was wrong in 3 of 4. Most measurements include the direct force, and laboratories differ severalfold. We found none for Ru, Mo, Rh, Ir, W or a compound.", "host": {"formula": "ScAl", "structure": "CsCl type", "space group": "Pm-3m (221)", "a, b and c in r²SCAN, Å": [3.371, 3.371, 3.371]}, "jump": {"sites": "from the Sc site to another", "length, Å": 3.37, "in units of a, b and c": [1.0, 0.0, 0.0], "its path, in r²SCAN": "With its copies this jump leads through the whole crystal."}, "result": {"about": "K is the current's work over the whole jump, divided by the jump's length, the charge e and the current density. It's negative where the atom is pushed along the electrons' flow, towards the anode, and K over the metal's resistivity is the wind's part of this jump's effective charge Z*. The field's direct force isn't in it. An element's measured Z* combines all the jumps that carry it through the crystal, and a solute's also has the flow of vacancies around it.", "the wind's coefficient K, in µΩ·cm, for a current along the jump": {"r²SCAN": 12, "PBEsol": -24, "RPBE": -9, "LAK": 19}, "K with the Fermi level 0.05 eV lower and higher, in r²SCAN": [36, -19], "direction": "The direction is uncertain, as a value lies within 20 µΩ·cm of zero or changes sign with the Fermi level. K's real sign may be the opposite, since this method often had the wrong sign against the few, uncertain measurements in transition metals. This record's doubts may reach the sign too.", "the size of its mean force at 10 MA/cm², in r²SCAN, eV/µm": 0.012, "the highest energy over the start, with no current, eV": {"r²SCAN": 1.54, "PBEsol": 1.58, "RPBE": 1.31}, "rates": {"about": "The common logarithm of (kT/h) exp(−E/kT), per second, for this jump once the vacancy is there, with the highest energy as E. The prefactor is assumed, so it may be a power of ten or two off. In our tests, larger cells changed such barriers by up to 7%, or by up to about 2.5 powers of ten at 105 °C.", "105 °C": {"r²SCAN": -7.6, "PBEsol": -8.2, "RPBE": -4.6}, "400 °C": {"r²SCAN": 1.6, "PBEsol": 1.3, "RPBE": 3.3}}}, "along the path, in r²SCAN": {"the atom's progress along the jump at each image, Å": [-0.12, -0.03, 0.07, 0.18, 0.31, 0.49, 0.71, 1.0, 1.33, 1.69, 2.05, 2.38, 2.66, 2.88, 3.05, 3.19, 3.3, 3.4, 3.5], "energy at each image, eV": [0.0, 0.04, 0.14, 0.29, 0.47, 0.67, 0.9, 1.18, 1.44, 1.54, 1.44, 1.18, 0.9, 0.67, 0.47, 0.29, 0.14, 0.04, 0.0], "K in each stretch between images, µΩ·cm": [159, 178, 173, 145, 92, 45, 3, -75, -151, -151, -74, 3, 46, 94, 145, 172, 174, 154], "its nearest atoms in r²SCAN, Å": {"at the start": ["4 Al at 2.88", "4 Al at 2.90", "1 Sc at 3.30", "4 Sc at 3.31"], "at the top": ["2 Al at 2.71", "2 Al at 2.72"]}, "the whole defect's resistivity, µΩ·cm per at.%": {"by our script, with Ziman's formula, along the jump": {"at the start": 16.3, "at the middle image": 53.8}, "at the start, as a mean over directions": {"by that formula": 15.6, "by the program's own solver, in r²SCAN": 12.4}}}, "doubts": ["Some of these results are doubtful; see the notes after them."], "series": ["The electrons' wind on the host atoms in conductors for wiring"], "structures, in r²SCAN": {"crystal": {"primitive vectors, Å": [[3.3712, 0.0, 0.0], [0.0, 3.3712, 0.0], [0.0, 0.0, 3.3712]], "atoms, Å": ["Sc 1.6856 1.6856 1.6856", "Al 0 0 0"], "supercell, in primitive vectors": [[3, 0, 3], [0, 3, 3], [0, -3, 3]]}, "the jump's two sites, Å": [[1.6856, 1.6856, 1.6856], [5.0568, 1.6856, 1.6856]], "the atom and its nearest at the start, from its first site": ["Sc -0.123 0 0", "Al -1.728 1.693 -1.694", "Al -1.729 -1.693 -1.694", "Al -1.728 -1.693 1.694", "Al -1.728 1.693 1.694", "Al 1.897 1.473 -1.472", "Al 1.897 1.474 1.473", "Al 1.897 -1.473 1.472", "Al 1.897 -1.473 -1.472", "Sc -3.42 0 0", "Sc 0.07 3.301 0", "Sc 0.071 0 3.301", "Sc 0.071 0 -3.301", "Sc 0.069 -3.301 0"], "the atom and its nearest at the top, from its first site": ["Sc 1.685 0 0", "Al 1.685 1.919 -1.92", "Al 1.686 1.919 1.921", "Al 1.686 -1.918 1.92", "Al 1.685 -1.919 -1.921", "Al -1.324 1.429 -1.429", "Al -1.325 -1.43 -1.429", "Al -1.325 -1.43 1.429", "Al -1.325 1.43 1.429", "Al 4.696 -1.429 -1.429", "Al 4.696 -1.429 1.428", "Al 4.697 1.43 1.429", "Al 4.697 1.43 -1.429", "Sc 0.09 3.457 0", "Sc 0.09 -3.457 0", "Sc 3.282 3.456 0", "Sc 0.088 0 3.456", "Sc 0.087 0 -3.457", "Sc 3.284 0 -3.456", "Sc 3.282 -3.457 0", "Sc 3.284 0 3.457"]}, "notes_on_the_results": {"doubts": ["Even the cell's outer half moves by 0.16 Å (rms), so the strain fills the cell. The host may have distorted as a whole, and then neither K nor the energies are a lone jump's."]}, "run_times": ["r²SCAN relaxation of the perfect crystal (2 atoms): 9 s on 8 vCPUs (AMD EPYC).", "r²SCAN relaxations and nudged elastic band in the DFT code (107 atoms): 2,567 s on 16 vCPUs (AMD EPYC).", "r²SCAN single points along a jump, with their models in local orbitals, in the DFT code (107 atoms): 5,195 s on 32 vCPUs (Intel Xeon).", "PBEsol stresses of the perfect crystal, for its volume, in the DFT code (2 atoms): 14 s on 8 vCPUs (AMD EPYC).", "PBEsol single points along a jump, with their models in local orbitals, in the DFT code (107 atoms): 2,242 s on 32 vCPUs (AMD EPYC 9755).", "RPBE stresses of the perfect crystal, for its volume, in the DFT code (2 atoms): 13 s on 8 vCPUs (AMD EPYC).", "RPBE single points along a jump, with their models in local orbitals, in the DFT code (107 atoms): 1,175 s on 32 vCPUs (AMD EPYC).", "LAK stresses of the perfect crystal, for its volume, in the DFT code (2 atoms): 16 s on 8 vCPUs (AMD EPYC).", "LAK single points along a jump, with their models in local orbitals, in the DFT code (107 atoms): 1,685 s on 32 vCPUs (AMD EPYC).", "r²SCAN residual resistivity in the DFT code (107 atoms): 175 s on 16 vCPUs (Intel Xeon 6975P-C)."]}